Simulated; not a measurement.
{"formula": "Y2Co2Ag", "space_group": "P4/mbm", "property": "electric field gradients and quadrupole couplings", "method": {"name": "r²SCAN", "program": "dft", "known_error": "In our tests on 74 crystals, none a known magnet or with a U, 83 quadrupole couplings lay typically 10% from the measured ones, but small ones can be far off, and in four salts with nearly degenerate d orbitals Fe's Mössbauer splittings were mostly 1.6 to 3 times too large."}, "notes": ["The gradients are for atoms at rest. Vzz is the tensor's principal value of largest size. A coupling is the size of eQVzz/h, for the isotope's tabulated quadrupole moment Q (Stone, IAEA, INDC(NDS)-0833, 2021).", "The gradients are those of the magnetic state, whose order, uneven filling of the orbitals or slight distortion can give a site a gradient or an asymmetry that the structure's symmetry forbids. Where it makes a site's atoms differ, the largest is given. An NQR line leaves out the hyperfine field of that order, which would split it.", "The remaining notes are on the crystal's structure and ground state.", "r²SCAN puts the magnetic metals Cr, Fe and Co too low in energy beside many of their compounds, so one that has been made can seem unstable, most of all where that element is among its competing phases.", "r²SCAN can give a metal moments that are too large, or that the real one lacks, and can choose the wrong order."], "caution": "Some of these results are doubtful; see the notes after them.", "structure": {"cell": {"a": 7.298, "c": 3.71}, "sites": [["Y", "4g", 0.1819, 0.6819, 0], ["Co", "4h", 0.3901, 0.8901, 0.5], ["Ag", "2b", 0, 0, 0.5]], "relaxed_in": "r²SCAN", "starting_structure": "a calculated one from the Alexandria database"}, "values": {"sites": {"Y": {"Vzz_1e21_V_per_m2": 5.67, "asymmetry": 0.03}, "Co": {"Vzz_1e21_V_per_m2": 3.42, "asymmetry": 0.38, "Vzz_axis": "along c", "isotope": "59Co", "quadrupole_coupling_size_MHz": 34.8, "highest_NQR_line_MHz": 7.34}, "Ag": {"Vzz_1e21_V_per_m2": 11.3, "asymmetry": 0.0}}}, "ground_state": {"method": "r²SCAN", "program": "dft", "energy_above_hull_meV_per_atom": 135, "magnetic_order": "ferromagnetic"}, "notes_on_the_results": {"notes": ["By Löwdin's projections, Co's d orbitals hold 7.88 electrons, and dxy + dx²−y² − (dxz + dyz)/2 − dz² is +0.03, with z along the axis of Vzz. These counts move charge from anions to cations, so they compare only between sites with like neighbours, and to about 0.03 electron. A positive imbalance makes Vzz more positive, but uneven p orbitals, which aren't counted, often outweigh it.", "At Y and Ag, a coarser mesh of k-points may change the gradient by up to a quarter, or by 0.04 × 10²¹ V/m² where it is small."]}, "run_times": {"this_property": ["r²SCAN single point with electric field gradients, 2 runs (10 atoms, spin-polarised): 40 s (980 k-points) and 2.1 min (1,920 k-points) on 16 vCPUs.", "r²SCAN single point (10 atoms, 512 k-points, spin-polarised): 62 s on 16 vCPUs (Intel Xeon).", "Together these used 61 vCPU-minutes."]}}